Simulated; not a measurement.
{"series": "Capture at the (+2/+1) level of Li on a cation's site, in several hosts", "what_changes": "the host", "about": "These values are gathered from the members' own records, and the series may have further members that aren't given here. A pair of members is compared in the methods that have both. The methods disagree on it if two put it in opposite orders, each by more than any stated margin, and it's otherwise too close to tell if one is within that margin. Signs are counted likewise. A percentage is null where the mean size is within the margin. Agreement between methods doesn't show that they're right.", "quantities": [{"quantity": "the level above the valence band, in eV", "methods_and_checks": ["DFT, in supercells of 120 to 224 sites, with the screened hybrid HSE06, r²SCAN with 1/ε∞ of exact exchange (DD-r²SCAN), the middle-range hybrid HISS and plain r²SCAN. Each has its own band edges and its own curves, along the line between the two charges' minima. A small v is a vacancy. HSE06's levels passed their lab check, missing 55 measured ones, mostly in Si, Ge and GaN, by 0.13 eV on average (10% of the gap), while HISS's and r²SCAN's failed it. HSE06's differences within a host missed by 0.14 eV, nearly their own mean size, its only three in oxides were about 0.4 eV too shallow, and no gate oxide or silicon nitride was checked."], "members": [{"member": "Li_Hf in monoclinic HfO₂", "note": "Its own record has further notes. It's outside the gap in r²SCAN. The search for starts, in HSE06 or r²SCAN, met a state well under its own lowest Li_Hf(+2), at this charge or another, in which the host had rearranged further or another defect had formed. That state wasn't taken as a start. The search for starts, in HSE06 or r²SCAN, met a state well under its own lowest Li_Hf(+1), at this charge or another, in which the host had rearranged further or another defect had formed. That state wasn't taken as a start.", "HSE06": 0.25, "DD-r²SCAN": 0.72, "HISS": 0.75, "r²SCAN": -0.18}, {"member": "Li_Al in α-Al₂O₃", "note": "Its own record has further notes. It's outside the gap in r²SCAN.", "HSE06": 0.27, "DD-r²SCAN": 1.3, "HISS": 0.75, "r²SCAN": -0.24}], "agreement": {"margin": 0.03, "all methods": {"on_each_member's_sign": {"agree": 0, "disagree": 2}, "on_each_pair's_order": {"agree": 0, "disagree": 1}}, "DD-r²SCAN against HSE06": {"on_each_member's_sign": {"agree": 2, "disagree": 0}, "on_each_pair's_order": {"agree": 0, "disagree": 0, "too_close_to_tell": 1}, "mean_difference": 0.75, "mean_absolute_difference_as_percent_of_the_mean_size": 288.5, "mean_absolute_difference_in_changes_between_members_as_percent_of_their_mean_size": null}, "HISS against HSE06": {"on_each_member's_sign": {"agree": 2, "disagree": 0}, "on_each_pair's_order": {"agree": 0, "disagree": 0, "too_close_to_tell": 1}, "mean_difference": 0.49, "mean_absolute_difference_as_percent_of_the_mean_size": 188.5, "mean_absolute_difference_in_changes_between_members_as_percent_of_their_mean_size": null}, "r²SCAN against HSE06": {"on_each_member's_sign": {"agree": 0, "disagree": 2}, "on_each_pair's_order": {"agree": 0, "disagree": 0, "too_close_to_tell": 1}, "mean_difference": -0.47, "mean_absolute_difference_as_percent_of_the_mean_size": 180.8, "mean_absolute_difference_in_changes_between_members_as_percent_of_their_mean_size": null}}}, {"quantity": "the mean of the two charges' relaxation energies, in eV", "methods_and_checks": ["DFT, in supercells of 120 to 224 sites, with the screened hybrid HSE06, r²SCAN with 1/ε∞ of exact exchange (DD-r²SCAN), the middle-range hybrid HISS and plain r²SCAN. Each has its own band edges and its own curves, along the line between the two charges' minima. A small v is a vacancy. These missed their lab check: 20 in HSE06, mostly in GaN, were too large by 0.17 eV on average (53% of their mean), as an offset and not a factor, though changes within a host were good to 28%."], "members": [{"member": "Li_Hf in monoclinic HfO₂", "note": "Its own record has further notes. HSE06's, DD-r²SCAN's, HISS's and r²SCAN's rest on an extended curve.", "HSE06": 1.14, "DD-r²SCAN": 1.22, "HISS": 1.4, "r²SCAN": 0.36}, {"member": "Li_Al in α-Al₂O₃", "note": "Its own record has further notes. HSE06's, HISS's and r²SCAN's rest on an extended curve.", "HSE06": 1.32, "DD-r²SCAN": 1.61, "HISS": 1.63, "r²SCAN": 0.64}], "agreement": {"margin": 0.03, "all methods": {"on_each_member's_sign": {"agree": 2, "disagree": 0}, "on_each_pair's_order": {"agree": 1, "disagree": 0}}, "DD-r²SCAN against HSE06": {"on_each_member's_sign": {"agree": 2, "disagree": 0}, "on_each_pair's_order": {"agree": 1, "disagree": 0}, "mean_difference": 0.185, "mean_absolute_difference_as_percent_of_the_mean_size": 15.0, "mean_absolute_difference_in_changes_between_members_as_percent_of_their_mean_size": 116.7}, "HISS against HSE06": {"on_each_member's_sign": {"agree": 2, "disagree": 0}, "on_each_pair's_order": {"agree": 1, "disagree": 0}, "mean_difference": 0.285, "mean_absolute_difference_as_percent_of_the_mean_size": 23.2, "mean_absolute_difference_in_changes_between_members_as_percent_of_their_mean_size": 27.8}, "r²SCAN against HSE06": {"on_each_member's_sign": {"agree": 2, "disagree": 0}, "on_each_pair's_order": {"agree": 1, "disagree": 0}, "mean_difference": -0.73, "mean_absolute_difference_as_percent_of_the_mean_size": 59.3, "mean_absolute_difference_in_changes_between_members_as_percent_of_their_mean_size": 55.6}}}, {"quantity": "the classical barrier to capturing a hole, in eV, where the level is in the gap and the curves give one under 2.5", "methods_and_checks": ["DFT, in supercells of 120 to 224 sites, with the screened hybrid HSE06, r²SCAN with 1/ε∞ of exact exchange (DD-r²SCAN), the middle-range hybrid HISS and plain r²SCAN. Each has its own band edges and its own curves, along the line between the two charges' minima. A small v is a vacancy. These missed their lab check: half of 16 in HSE06 were 0.12 to 2.3 eV where the measured activation energy is under 0.09, so a high one doesn't show that the real capture is slow."], "members": [{"member": "Li_Hf in monoclinic HfO₂", "note": "Its own record has further notes. HSE06's, DD-r²SCAN's and HISS's rest on an extended curve.", "DD-r²SCAN": 0.04, "HISS": 0.07}, {"member": "Li_Al in α-Al₂O₃", "note": "Its own record has further notes. HSE06's rests on an extended curve.", "DD-r²SCAN": 0.01}]}]}